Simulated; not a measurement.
{"formula": "Ba2Pd2GaAl", "space_group": "Ibam", "property": "orbital make-up of the electronic states", "method": {"name": "r²SCAN+rVV10, with Löwdin's projections of the states", "program": "our DFT code", "known_error": "In our tests on 61 crystals, our DFT code and VASP agreed within 0.05 eV on a centre and 1 point on a share nine times in ten, but another choice of orbitals often changes a share by 10 to 60% of itself, and typically moves a centre by 0.1 eV, or by 0.3 for an early metal's d and 0.7 for a metal's p."}, "notes": ["Our DFT code projects the states on free atoms' orbitals, made orthogonal by Löwdin's method, and our own script averages over energy, so counts and shares are approximate.", "A shell's centre is the mean energy of the middle 80% of its filled states, over all its element's atoms, and its marks are the means around their 10% and 90% points. Its count includes its share of the bonds, so a formally empty shell has one too.", "Energies are from the Fermi level, and states are counted down to −12 eV, or −17 for Ba 5p, Ga 4s, Ga 4p and Al 3p. A shell may have gaps between its marks, so its centre is a mean and needn't be a level. Weight in a distant band can pull a mark far out, and the centre too.", "Densities of states are of both spins, and are converged to about 5%, except beside narrow peaks and in dips. Those at the Fermi level are averaged over about 0.1 eV, so beside a steep edge they take in its tail.", "The rest of the states lies in shells that aren't named, such as most elements' outer s, or in no orbital, as between the atoms. Most metals' empty p shells aren't projected on, so their neighbours' counts and shares take in part of that weight.", "The empty d shell of Ba is projected on for the shares, and not for the counts.", "The d shell of Ba is wide enough to take in part of the neighbours' states, so its weight at the Fermi level can be too high.", "These states are calculated without spin–orbit coupling, which would split Ba 5p."], "values": {"filled_shells": {"Ba 5p": {"electrons_per_atom": 6.0, "centre_eV": -14.04, "lower_mark_eV": -14.3, "upper_mark_eV": -13.8}, "Pd 4d": {"electrons_per_atom": 9.4, "centre_eV": -3.4, "lower_mark_eV": -4.5, "upper_mark_eV": -2.5}, "Ga 4s": {"electrons_per_atom": 1.3, "centre_eV": -6.14, "lower_mark_eV": -8.4, "upper_mark_eV": -1.2}, "Ga 4p": {"electrons_per_atom": 2.3, "centre_eV": -2.95, "lower_mark_eV": -7.4, "upper_mark_eV": -0.3}, "Al 3p": {"electrons_per_atom": 2.2, "centre_eV": -3.07, "lower_mark_eV": -7.5, "upper_mark_eV": -0.3}}, "states_at_the_fermi_level_per_eV_per_atom": 0.64, "mean_states_per_eV_per_atom_in_ranges_from_the_fermi_level": {"−1.5 to 0 eV": 0.48, "−0.3 to 0 eV": 0.6, "0 to 0.3 eV": 0.71, "0 to 1.5 eV": 0.79}, "shares_at_the_fermi_level_percent": {"Ba 5d": 41, "Ga 4p": 15, "Al 3p": 14, "Pd 4d": 12, "Ga 4s": 2, "the rest": 17}, "states_at_the_fermi_level_per_eV_per_atom_of_its_element": {"Ba 5d": 0.78, "Pd 4d": 0.23, "Ga 4s": 0.074, "Ga 4p": 0.59, "Al 3p": 0.53}}, "structure": {"cell": {"a": 6.097, "b": 17.101, "c": 6.168}, "sites": [["Ba", "8j", 0.2463, 0.1609, 0], ["Pd", "8j", 0.2443, 0.4213, 0], ["Ga", "4a", 0, 0, 0.25], ["Al", "4b", 0.5, 0, 0.25]], "relaxed_in": "r²SCAN+rVV10", "starting_structure": "a calculated one from the Alexandria database"}, "ground_state": {"method": "r²SCAN+rVV10", "program": "our DFT code", "energy_above_hull_meV_per_atom": 91, "magnetic_order": "none"}, "notes_on_the_results": {"notes": ["Within 1.5 eV of the Fermi level the density of states, per eV and atom and averaged over about 0.1 eV, is highest (1.32) at +1.25 eV. Within 1.5 eV of the Fermi level it is lowest (0.25) at −1.00 eV."]}, "run_times": {"this_property": ["Our DFT code, r²SCAN+rVV10 single point with density of states, 2 runs (12 atoms, 6×6×6 k-mesh, 12×12×12 k-mesh for the density of states): 52 s to 1.7 min each on 16 vCPUs.", "Of these, the runs added for the analysis of the shells (methods run: r²SCAN+rVV10) used 14 vCPU-minutes.", "Of these, the runs added for the analysis of the Fermi level (methods run: r²SCAN+rVV10) used 27 vCPU-minutes.", "A calculation may also rest on runs that weren't added for it."]}}